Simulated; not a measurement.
{"formula": "FeCo8Ir2", "space_group": "C2/m", "property": "magnetocrystalline anisotropy and orbital moments", "method": {"name": "r²SCAN with spin–orbit coupling, in the projected form, by second variation, summed by tetrahedra, without the spins' canting", "program": "dft", "known_error": "On 20 ferromagnetic metals in our tests, given their measured structures and orders, it had the measured easy direction for 16 and the anisotropy constant within a factor of two for 10, but another order can reverse its sign. r²SCAN has no unique form for spins that can tilt. On 60 random magnets with small cells, in the DFT code but with smearing, older PAW data and coarser k-meshes, the spin–orbit part in its multicollinear form, which we trust less, differed from the projected form's by a median of 21%, and had the other sign for 6."}, "notes": ["The anisotropy field is 2K/M, the magnetic hardness is √(K/μ₀M²), and the bound on the energy product is for a coercivity as large as that field.", "With so heavy an element, second variation can be a third off a self-consistent result.", "The anisotropy is for 0 K, and includes the dipolar energy. We haven't tested the orbital moments against measurements.", "An element's sites are numbered as they come in the structure.", "The remaining notes are on the crystal's structure and ground state.", "r²SCAN puts the magnetic metals Cr, Fe and Co too low in energy beside many of their compounds, so one that has been made can seem unstable, most of all where that element is among its competing phases.", "r²SCAN can give a metal moments that are too large, or that the real one lacks, and can choose the wrong order."], "structure": {"cell": {"a": 12.96, "b": 3.623, "c": 5.718, "beta": 105.81}, "sites": [["Fe", "2a", 0, 0, 0], ["Co", "4i", 0.0865, 0, 0.4563], ["Co", "4i", 0.179, 0, 0.91], ["Co", "4i", 0.3673, 0, 0.8261], ["Co", "4i", 0.4558, 0, 0.2765], ["Ir", "4i", 0.2741, 0, 0.3546]], "relaxed_in": "r²SCAN", "starting_structure": "a calculated one from the Alexandria database"}, "values": {"anisotropy_constant_MJ_per_m3": 8.43, "anisotropy_energy_meV_per_magnetic_atom": 0.75, "easy_axis": "[101]", "hard_axis": "b", "direction_is_clear_of_the_k_point_error": true, "anisotropy_field_T": 12, "magnetic_hardness_parameter": 1.86, "bound_on_the_energy_product_kJ_per_m3": 609, "spin_magnetisation_T": 1.75, "orbital_moments_μB": {"spins along [101]": {"Fe": 0.054, "Co1": 0.084, "Co2": 0.082, "Co3": 0.083, "Co4": 0.079, "Ir": 0.09}, "spins along [−0.08 0 1]": {"Fe": 0.058, "Co1": 0.084, "Co2": 0.085, "Co3": 0.079, "Co4": 0.079, "Ir": 0.112}}}, "ground_state": {"method": "r²SCAN", "program": "dft", "energy_above_hull_meV_per_atom": 64, "magnetic_order": "ferromagnetic"}, "notes_on_the_results": {"notes": ["Spin–orbit coupling is added to the collinear state by second variation. In r²SCAN the spin moments within atomic spheres are Fe 3.03, Co1 2.01, Co2 1.97, Co3 2.00, Co4 1.98, Ir 0.69 μB. The magnetic atoms are taken to be those of Fe, Co1, Co2, Co3 and Co4.", "The easiest direction is [101]. Spins along [−0.08 0 1] cost 0.75 meV per magnetic atom more, and along b, the hardest, 0.82. The barrier between the first two is K = 8.43 MJ/m³, to within about 0.22 from the k-points and how they are summed.", "In meV per magnetic atom, the energy along [−0.08 0 1] less that along [101] is made of +0.79 from spin–orbit coupling in second variation with smearing, −0.03 from removing the smearing and +0.00 from the dipolar fields between the atoms (without a sample's shape). Half the change in each element's spin–orbit energy is Fe −0.02, Co −0.09, Ir +0.82. That splits what two elements cause together equally between them, and would add up to the first part if second order were exact.", "Orbital moments are means over a site's atoms, projected on orthogonalised (Löwdin) atomic orbitals, in second variation, and positive where parallel to the atom's spin.", "The dipolar part is summed over the spin density of the run without spin–orbit coupling. It leaves out each atom's field on itself, taking an atom to be all the points that lie nearest to it.", "In its projected form, r²SCAN sees the spin density only along the direction that is being tested, so a tilt of the spins away from that direction has no exchange field. Symmetry lets the spins cant when they lie along some of these directions. The projected form leaves out the energy of that canting, which can exceed the whole anisotropy, and reverse its sign.", "The finest k-mesh has 2,688 points. The directions' energies are summed on it by tetrahedra, which have no smearing but converge more slowly with the k-mesh. The density, the spin and orbital moments and the elements' shares have a Gaussian smearing of 0.1 eV. The PAW data and the cutoff, of 627 eV, are the defaults of the DFT code."]}, "run_times": {"this_property": ["r²SCAN single point (11 atoms, 336 k-points, spin-polarised): 40 s on 8 vCPUs (Intel Xeon).", "NumPy and SciPy, dipolar sum over the spin density: 5 s on 8 vCPUs (Intel Xeon).", "r²SCAN single point with force-theorem magnetic anisotropy, continued from the converged state (11 atoms, 336 k-points, 2,688-point k-mesh for the non-self-consistent bands, spin-polarised): 6.5 min on 8 vCPUs (Intel Xeon).", "Together these used 58 vCPU-minutes."]}}